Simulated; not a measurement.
{"formula": "BaTa2O3(AsO4)2", "space_group": "R-3m", "property": "Seebeck coefficient against doping and temperature", "of": {"carriers": "electrons"}, "method": {"name": "Boltzmann equation at a constant relaxation time, on r²SCAN's bands with spin–orbit coupling", "program": "The DFT code and BoltzTraP2 26.3.1", "known_error": "In our only tests with gaps over 1 eV in r²SCAN, on three oxides and TiCoSb, whose gaps reach 2.2 eV, it fell short of all 14 measured coefficients, typically by a third. Our checks add no k-points between the lines that a note describes, so a value can occasionally be off by several times what they show, above all where many bands cross near an edge, as in a supercell."}, "notes": ["Each mass is that of one parabolic band with as many electrons and the same conductivity or Seebeck coefficient.", "While one sign of carrier conducts, the coefficient depends on how the relaxation time changes with energy, and not on its length. The second set of values has scattering in proportion to the density of states, which in doped crystals missed measurements by more, nearly always falling short, and sometimes had the wrong sign.", "Doping only moves the Fermi level in the static crystal's bands, which is crude at 10²¹ per cm³. Phonon drag and polarons are left out, and whether the crystal can be so doped or so heated isn't calculated.", "The remaining notes are on the crystal's structure and ground state.", "In a wide-gap oxide of Ti, V, Nb, Ta, Mo or W, the gap in r²SCAN is typically 0 to 15% below the measured edge of absorption, by our tests."], "caution": "Some of these results are doubtful; see the notes after them.", "values": {"net_doping_per_cm3": [1e+18, 1e+19, 1e+20, 1e+21], "seebeck_coefficient_microvolt_per_K": {"300 K": [-513, -315, -123, -44], "600 K": [-582, -384, -190, -94], "900 K": [-644, -446, -254, -132]}, "seebeck_coefficient_with_scattering_by_density_of_states_microvolt_per_K": {"300 K": [-501, -303, -109, 30], "600 K": [-556, -358, -160, 4], "900 K": [-593, -395, -198, -34]}, "seebeck_coefficient_by_axis_microvolt_per_K": {"a": {"300 K": [-513, -315, -123, -44], "600 K": [-582, -383, -190, -94], "900 K": [-644, -446, -254, -132]}, "c": {"300 K": [null, null, null, -243], "600 K": [-980, -782, -577, -227], "900 K": [-909, -710, -499, -214]}}, "conductivity_over_relaxation_time_1e18_per_ohm_m_s": {"300 K": [0.035, 0.35, 3.2, 18], "600 K": [0.03, 0.3, 2.8, 19], "900 K": [0.026, 0.26, 2.5, 19]}, "conductivity_over_relaxation_time_by_axis_1e18_per_ohm_m_s": {"a": {"300 K": [0.052, 0.52, 4.8, 27], "600 K": [0.045, 0.45, 4.2, 28], "900 K": [0.039, 0.39, 3.7, 28]}, "c": {"300 K": [null, null, null, 0.06], "600 K": [6.9e-06, 7.1e-05, 0.00094, 0.086], "900 K": [2.9e-05, 0.0003, 0.0035, 0.091]}}, "fermi_level_above_the_conduction_band_bottom_eV": {"300 K": [-0.1, -0.04, 0.04, 0.29], "600 K": [-0.25, -0.13, 0.01, 0.26], "900 K": [-0.42, -0.24, -0.04, 0.23]}, "conductivity_mass_in_electron_masses": {"300 K": [0.81, 0.81, 0.88, 1.6], "600 K": [0.94, 0.95, 1.0, 1.5], "900 K": [1.1, 1.1, 1.1, 1.5]}, "seebeck_mass_in_electron_masses": {"300 K": [1.2, 1.1, 1.0, 1.5], "600 K": [0.99, 0.98, 0.95, 1.7], "900 K": [1.1, 1.1, 1.1, 1.7]}, "highest_power_factor_over_relaxation_time_1e10_W_per_m_K2_s": {"300 K": 5.3, "600 K": 17, "900 K": 33}, "doping_at_that_power_factor_per_cm3": {"300 K": 5e+19, "600 K": 1e+21, "900 K": 1e+21}, "seebeck_coefficient_at_that_power_factor_microvolt_per_K": {"300 K": -172, "600 K": -94, "900 K": -132}, "with_a_coefficient_of_at_least_100_microvolt_per_K": {"highest_power_factor_over_relaxation_time_1e10_W_per_m_K2_s": {"600 K": 10}, "doping_at_that_power_factor_per_cm3": {"600 K": 1e+20}, "seebeck_coefficient_at_that_power_factor_microvolt_per_K": {"600 K": -166}}, "gap_of_these_bands_eV": 3.24}, "structure": {"cell": {"a": 5.456, "c": 28.942}, "sites": [["Ba", "3a", 0, 0, 0], ["Ta", "6c", 0, 0, 0.1305], ["As", "6c", 0, 0, 0.398], ["O", "6c", 0, 0, 0.341], ["O", "9d", 0.5, 0, 0.5], ["O", "18h", 0.1648, 0.8352, 0.0845]], "relaxed_in": "r²SCAN", "starting_structure": "a calculated one, made by putting other elements into a structure from the Materials Project or the Crystallography Open Database and relaxing it with the learned potential PET-OMat"}, "ground_state": {"method": "r²SCAN", "program": "dft", "energy_above_hull_meV_per_atom": 13, "magnetic_order": "none"}, "notes_on_the_results": {"notes": ["The bands have a gap of 3.24 eV, against a gap of 3.32 eV without spin–orbit coupling.", "Within 0.3 eV of their bottom, the conduction bands have minima at Γ (one valley).", "The sums count the calculated bands' states within 1.2 eV of the band edges, with BoltzTraP2's limit on the Fermi function's argument (fd._FD_XMAX) set to 60. For the second set, our script finds the mean squared velocity at each energy in bins of 0.005 meV, on up to eight randomly shifted k-meshes.", "BoltzTraP2 interpolated the bands from 116 k-points that symmetry leaves distinct, and misses further points near the edges by about 3 meV. The crystal's lattice planes lie up to 9.6 Å apart, so each k-point near a band edge was put on a line of 16 across the zone, at right angles to those planes. As a check, the sums were repeated with lines of half as many, and with a Fourier series that is smoother from one line to the next, each time with other random shifts. That changes the given tables of Seebeck coefficients and conductivities by 2% or less, with a coefficient's size taken as at least 86 μV/K and at most 500. Any that it changes by over 5%, or doesn't give, is null, as is an axis's coefficient wherever its conductivity is. So is any mass or power factor that rests on one, or itself changes by over 10%, or whose best doping isn't settled.", "The values without an axis are for grains of all orientations side by side. It can conduct under 5% as well along c as it does at best, so the coefficient there is of little use.", "The highest power factor is sought among the dopings of 10¹⁷ to 10²¹ per cm³ that give the coefficient the carriers' own sign, and leave the Fermi level within 0.5 eV of the gap. At 600 and 900 K it is still rising at one of those limits. At 600 K its coefficient is under 100 μV/K in size, so the carriers' own conduction of heat would leave a poor thermoelectric.", "The remaining notes are on the crystal's structure and ground state.", "The crystal lies 13 meV per atom above another structure of this formula, one from our own calculations in space group R-3c."]}, "run_times": {"this_property": ["r²SCAN+SOC single point with band energies, 2 runs (16 atoms, 49 k-points): 13 s (bands at 28 k-points) and 16 s (bands at 42 k-points) on 16 vCPUs (AMD EPYC).", "r²SCAN+SOC single point with band energies (16 atoms, 49 k-points, bands at 84 k-points): 3.2 min on 4 vCPUs (Intel Xeon).", "BoltzTraP2, band interpolation and Boltzmann transport, 3 runs (16 atoms, 14 bands): from 16 s (60 irreducible k-points) to 20 s (116 irreducible k-points) on 4 vCPUs (Intel Xeon), summing to 55 s.", "BoltzTraP2, band interpolation and search for valleys (16 atoms, 14 bands, 38 irreducible k-points): 3 s on 4 vCPUs (AMD EPYC).", "Together these used 24 vCPU-minutes."]}}